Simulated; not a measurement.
{"formula": "Ca3N", "space_group": "P6_3/mcm", "property": "orbital make-up of the electronic states", "method": {"name": "r²SCAN+rVV10, with Löwdin's projections of the states", "program": "our DFT code", "known_error": "In our tests on 61 crystals, our DFT code and VASP agreed within 0.05 eV on a centre and 1 point on a share nine times in ten, but another choice of orbitals often changes a share by 10 to 60% of itself, and typically moves a centre by 0.1 eV, or by 0.3 for an early metal's d and 0.7 for a metal's p."}, "notes": ["Our DFT code projects the states on free atoms' orbitals, made orthogonal by Löwdin's method, and our own script averages over energy, so counts and shares are approximate.", "A shell's centre is the mean energy of the middle 80% of its filled states, over all its element's atoms, and its marks are the means around their 10% and 90% points. Its count includes its share of the bonds, so a formally empty shell has one too.", "What a shell has below the lowest energy that is counted, as in the 2s bands of N, O and F, is left out, so its count can be short.", "Energies are from the Fermi level, and states are counted down to −12 eV. A shell may have gaps between its marks, so its centre is a mean and needn't be a level. Weight in a distant band can pull a mark far out, and the centre too.", "Densities of states are of both spins, and are converged to about 5%, except beside narrow peaks and in dips. Those at the Fermi level are averaged over about 0.1 eV, so beside a steep edge they take in its tail.", "The rest of the states lies in shells that aren't named, such as most elements' outer s, or in no orbital, as between the atoms. Most metals' empty p shells aren't projected on, so their neighbours' counts and shares take in part of that weight.", "The empty d shell of Ca is projected on for the shares, and not for the counts.", "The d shell of Ca is wide enough to take in part of the neighbours' states, so its weight at the Fermi level can be too high."], "structure": {"cell": {"a": 6.559, "c": 6.254}, "sites": [["Ca", "6g", 0.2772, 0, 0.25], ["N", "2b", 0, 0, 0]], "relaxed_in": "r²SCAN+rVV10", "starting_structure": "a calculated one, made by putting other elements into a structure from the Materials Project or the Crystallography Open Database and relaxing it with the learned potential PET-OMat"}, "values": {"filled_shells": {"N 2p": {"electrons_per_atom": 4.9, "centre_eV": -2.58, "lower_mark_eV": -3.3, "upper_mark_eV": -1.4}}, "states_at_the_fermi_level_per_eV_per_atom": 0.46, "mean_states_per_eV_per_atom_in_ranges_from_the_fermi_level": {"−1.5 to 0 eV": 0.43, "−0.3 to 0 eV": 0.43, "0 to 0.3 eV": 0.48, "0 to 1.5 eV": 0.7}, "shares_at_the_fermi_level_percent": {"Ca 3d": 57, "N 2p": 5, "the rest": 38}, "states_at_the_fermi_level_per_eV_per_atom_of_its_element": {"Ca 3d": 0.35, "N 2p": 0.093}}, "ground_state": {"method": "r²SCAN+rVV10", "program": "our DFT code", "energy_above_hull_meV_per_atom": 28, "magnetic_order": "none"}, "notes_on_the_results": {"notes": ["Within 1.5 eV of the Fermi level the density of states, per eV and atom and averaged over about 0.1 eV, is highest (1.02) at +0.80 eV. Within 1.5 eV of the Fermi level it is lowest (0.30) at −1.25 eV."]}, "run_times": {"this_property": ["Our DFT code, r²SCAN+rVV10 single point with density of states, 2 runs (8 atoms, 6×6×6 k-mesh, 1,584-point k-mesh for the density of states): 12 s each on 16 vCPUs (AMD EPYC).", "Of these, the runs added for the analysis of the shells (methods run: r²SCAN+rVV10) used 3.2 vCPU-minutes.", "Of these, the runs added for the analysis of the Fermi level (methods run: r²SCAN+rVV10) used 3.2 vCPU-minutes.", "A calculation may also rest on runs that weren't added for it."]}}